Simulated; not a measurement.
{"material": "amorphous Ge₃₆Te₃₉Se₂₅", "family": "selector and phase-change alloys", "design": {"base": "Se", "second": "Te", "second_percent": 39, "third": "Ge", "third_percent": 36, "fourth": null, "fourth_percent": 0}, "nominal_atomic_percent": {"Ge": 36.0, "Se": 25.0, "Te": 39.0}, "method": "One cell of this glass, which learned potentials quenched from the melt and DFT then relaxed. One cell's values scatter about the glass's. The melts were cooled under a load, which was chosen to bring six trial glasses near their measured densities. So fast a quench leaves more disorder than a real glass has, and the composition may really crystallise or unmix. VASP then calculated the cells in r²SCAN+rVV10 at one k-point, without spin. A cell counts as relaxed if no force is over 0.15 eV/Å. A learned potential proposes how the ions follow a strain or a field, and directions in which it slides are pinned. That can leave one cell's modulus a fifth too high. The moduli are Voigt's averages, an upper bound. Neighbours are counted within 0.4 Å of the sum of their covalent radii but not across four-membered rings, and their means are over the atoms. The mean bond length averages each kind of bond's median. The formation energy is from the elements' crystals and molecules, whose runs had their own cutoff and k-meshes, with no correction. The electrons' responses are plain r²SCAN's. The spectrum is of independent electrons on a finer mesh, with the empty bands raised by HSE06's shift. Tauc's line is fitted where α is 100,000 to 400,000 per cm. The index is at 1550 nm, from that spectrum alone. The index leaves out the defects' absorption, below the Tauc gap or under 0.25 eV in r²SCAN. A nearly gapless cell's index can be a fifth from the others'.", "check_against_measurements": {"summary": "Against measurements on chalcogenide films and glasses, this method's mean error, and its root-mean-square error in a change, were: density 3% low and 4% (32 cases, and 1 with no value); Young's modulus 14% low and 20% (32 cases); index 7% high and 11% (18 cases); dielectric constant κ 4% high and 24% (8 cases, and 2 with no value); Tauc gap 22% low and 29% (27 cases). Over amorphous materials of all sorts, they were 1% high and 2% for 50 bond lengths, and 1% high and 13% for 53 coordination numbers. Between like materials the Tauc gap did no better than predicting no change. There were too few cases to judge dielectric constant κ. No formation energy or thermal conductivity was compared.", "properties": {"density": {"bar": "met", "least_change_taken_as_resolved": "10%"}, "Young's modulus": {"bar": "missed, with an error in a change of 20%, against a bar of 13% and 44% for predicting no change", "least_change_taken_as_resolved": "22%"}, "refractive index": {"bar": "missed, with an error in a change of 11%, against a bar of 3.5% and 22% for predicting no change", "least_change_taken_as_resolved": "13%"}, "mean bond length": {"bar": "missed, with an error in a change of 2.7% among films, against a bar of 2% and 22% for predicting no change", "least_change_taken_as_resolved": "4%"}, "mean coordination number": {"bar": "missed, with an error in a change of 13% (15% among films), against a bar of 10% and 69% for predicting no change", "least_change_taken_as_resolved": "17%"}}, "failed": {"Tauc gap, between like materials": "an error in a change of 29%, against a bar of 9% and 24% for predicting no change"}}, "atoms_in_the_cell": {"Ge": 36, "Se": 25, "Te": 39}, "density_g_per_cm3": 4.914, "youngs_modulus_gpa": 17.4, "mean_coordination": 2.72, "mean_bond_length_angstrom": 2.551, "formation_energy_ev_per_atom": -0.034, "bulk_modulus_gpa": 13.771, "shear_modulus_gpa": 6.747, "failures": [], "structure_from_the_learned_potential": {"cubic_cell_side_angstrom": 14.701, "positions_angstrom": {"Ge": [[6.186, 1.597, 4.816], [8.795, 9.975, 1.523], [6.019, 5.922, 14.504], [10.175, 7.49, 10.246], [7.859, 13.421, 0.599], [9.957, 0.816, 3.553], [0.855, 9.761, 14.393], [4.508, 3.638, 2.119], [2.889, 13.665, 13.059], [8.784, 11.139, 9.214], [3.404, 8.065, 5.707], [4.508, 8.553, 14.408], [12.082, 8.817, 9.195], [5.054, 13.015, 9.597], [14.116, 3.656, 13.975], [10.846, 4.746, 12.619], [2.52, 5.468, 12.902], [14.368, 3.627, 6.273], [5.285, 0.423, 1.3], [9.773, 0.014, 10.262], [1.692, 1.155, 4.117], [0.618, 11.937, 4.196], [4.839, 11.004, 0.053], [8.317, 0.934, 7.375], [13.7, 0.122, 12.361], [8.574, 7.077, 2.459], [14.106, 8.902, 5.43], [14.267, 3.655, 11.501], [1.852, 10.16, 2.856], [7.192, 8.171, 8.839], [6.418, 5.053, 10.272], [4.407, 0.82, 6.807], [11.957, 2.972, 4.746], [10.527, 8.63, 5.212], [5.265, 4.491, 6.307], [12.128, 10.672, 2.916]], "Se": [[4.247, 6.648, 1.195], [6.984, 8.876, 2.599], [8.189, 14.675, 5.0], [1.603, 4.65, 10.837], [9.585, 6.75, 12.427], [5.302, 7.291, 9.867], [2.528, 11.507, 0.968], [0.945, 8.292, 1.747], [7.345, 3.622, 5.579], [6.588, 2.119, 2.409], [9.98, 3.233, 3.513], [6.278, 13.98, 7.533], [3.871, 9.715, 4.054], [10.368, 14.308, 8.037], [9.412, 6.47, 4.574], [14.405, 1.5, 10.562], [10.102, 8.112, 0.945], [3.516, 14.215, 4.771], [8.495, 9.274, 10.73], [9.851, 11.319, 3.19], [1.359, 4.706, 0.165], [12.061, 3.749, 6.981], [13.923, 4.07, 3.926], [12.359, 8.33, 3.43], [6.575, 7.904, 13.381]], "Te": [[8.31, 11.226, 14.017], [0.662, 10.251, 7.758], [1.323, 6.669, 4.858], [2.646, 8.089, 12.551], [12.405, 7.43, 6.966], [11.238, 13.879, 12.224], [12.948, 11.611, 5.257], [3.436, 3.525, 4.642], [13.846, 1.219, 0.047], [2.953, 8.753, 8.191], [3.012, 1.546, 1.143], [10.028, 0.049, 1.067], [8.901, 6.265, 8.285], [0.391, 13.861, 2.58], [11.805, 10.192, 13.502], [0.493, 12.725, 12.152], [7.056, 10.331, 7.402], [8.017, 4.918, 1.092], [6.125, 12.979, 2.527], [14.335, 8.831, 10.505], [4.927, 4.253, 12.757], [6.412, 0.168, 13.668], [7.873, 12.961, 10.886], [12.24, 4.862, 10.426], [2.601, 14.243, 8.794], [4.671, 3.68, 8.708], [13.355, 7.979, 12.994], [4.066, 0.507, 10.962], [3.961, 11.313, 12.213], [9.16, 2.78, 12.976], [13.3, 11.645, 0.698], [11.314, 11.282, 8.657], [2.145, 12.371, 6.259], [12.227, 0.422, 4.772], [0.33, 1.149, 6.566], [1.169, 5.479, 7.367], [5.765, 6.989, 5.698], [8.611, 2.38, 10.325], [12.122, 5.029, 0.175]]}}, "structure_relaxed_by_dft": {"cubic_cell_side_angstrom": 14.785, "positions_angstrom": {"Ge": [[6.219, 1.673, 4.919], [8.882, 10.008, 1.576], [6.074, 6.005, 14.587], [10.115, 7.534, 10.275], [7.781, 13.425, 0.711], [10.012, 0.77, 3.56], [0.856, 9.874, 14.502], [4.603, 3.765, 2.229], [2.912, 13.755, 13.136], [8.762, 11.19, 9.368], [3.42, 8.133, 5.686], [4.484, 8.656, 14.489], [12.074, 8.811, 9.25], [5.096, 13.078, 9.728], [14.227, 3.685, 14.028], [10.93, 4.683, 12.643], [2.569, 5.533, 12.997], [14.475, 3.614, 6.197], [5.171, 0.436, 1.397], [9.847, 0.069, 10.259], [1.773, 1.192, 4.19], [0.679, 12.087, 4.206], [4.845, 11.134, 14.785], [8.28, 0.909, 7.424], [13.816, 0.112, 12.409], [8.686, 7.073, 2.463], [14.211, 9.028, 5.487], [14.44, 3.685, 11.562], [1.858, 10.276, 2.869], [7.052, 8.273, 8.915], [6.407, 5.188, 10.398], [4.456, 0.781, 6.936], [12.103, 2.905, 4.59], [10.626, 8.571, 5.245], [5.4, 4.566, 6.356], [12.214, 10.726, 2.997]], "Se": [[4.276, 6.715, 1.183], [7.105, 8.873, 2.691], [8.201, 0.021, 5.018], [1.659, 4.753, 10.913], [9.46, 6.528, 12.344], [5.198, 7.363, 9.982], [2.491, 11.591, 0.923], [0.972, 8.387, 1.779], [7.458, 3.726, 5.515], [6.556, 2.08, 2.476], [10.129, 3.161, 3.323], [6.352, 13.939, 7.573], [3.904, 9.771, 4.018], [10.375, 14.439, 8.01], [9.658, 6.367, 4.484], [14.734, 1.497, 10.716], [10.162, 8.151, 0.916], [3.61, 14.35, 4.826], [8.448, 9.282, 10.841], [9.924, 11.337, 3.281], [1.378, 4.746, 0.164], [12.15, 3.811, 6.797], [14.154, 3.933, 3.811], [12.47, 8.392, 3.452], [6.588, 8.005, 13.492]], "Te": [[8.336, 11.268, 14.172], [0.69, 10.427, 7.853], [1.32, 6.726, 4.843], [2.591, 8.145, 12.637], [12.536, 7.444, 7.025], [11.382, 13.913, 12.116], [13.084, 11.714, 5.31], [3.532, 3.554, 4.769], [13.881, 1.255, 0.0], [2.935, 8.827, 8.162], [3.032, 1.796, 1.045], [10.019, 14.652, 1.122], [8.824, 6.464, 8.229], [0.539, 14.039, 2.599], [11.824, 10.316, 13.69], [0.524, 12.787, 12.252], [6.846, 10.558, 7.668], [8.041, 4.936, 1.1], [5.994, 13.032, 2.619], [14.303, 8.892, 10.612], [4.974, 4.305, 12.819], [6.344, 0.108, 13.873], [7.979, 13.088, 10.977], [12.333, 4.757, 10.456], [2.667, 14.225, 8.853], [4.833, 3.679, 8.75], [13.267, 8.052, 13.052], [4.109, 0.523, 11.007], [3.852, 11.335, 12.251], [9.422, 2.616, 13.121], [13.367, 11.732, 0.774], [11.252, 11.233, 8.623], [2.242, 12.421, 6.284], [12.277, 0.331, 4.74], [0.382, 1.175, 6.596], [1.187, 5.461, 7.305], [5.826, 7.087, 5.742], [8.536, 2.361, 10.549], [12.224, 5.094, 0.098]]}}, "run_times": ["melt and quench on a learned NEP in LAMMPS, and an anneal on PET-MAD-S 1.6, 6 runs (100 atoms): 962 to 1,102 s each on 4 vCPUs (AMD EPYC).", "r²SCAN+rVV10 relaxation in VASP, 6 runs (100 atoms): 597 to 1,720 s each on 16 vCPUs (AMD EPYC, Intel Xeon).", "r²SCAN response to a field in VASP, with no result: 65 s on 16 vCPUs (Intel Xeon).", "r²SCAN+rVV10 elastic constants in VASP, 6 runs (100 atoms): 626 to 1,224 s each on 16 vCPUs (AMD EPYC, Intel Xeon).", "HSE06 levels in VASP, 4 runs (100 atoms): 171 to 296 s each on 16 vCPUs (AMD EPYC, Intel Xeon).", "r²SCAN optical spectrum in VASP, 4 runs (100 atoms): 420 to 945 s each on 16 vCPUs (AMD EPYC, Intel Xeon).", "r²SCAN response to a field in VASP, 3 runs (100 atoms): 1,526 to 3,342 s each on 16 vCPUs (AMD EPYC, Intel Xeon).", "r²SCAN+rVV10 force constants in VASP, 3 runs (100 atoms): 452 to 757 s each on 16 vCPUs (AMD EPYC)."]}